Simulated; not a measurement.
{"formula": "InSi23", "space_group": "Pm-3n", "property": "electric field gradients and quadrupole couplings", "method": {"name": "r²SCAN", "program": "dft", "known_error": "In our tests on 74 crystals, 83 quadrupole couplings of various elements lay typically 10% from the measured ones, and within 25% four times in five, though small ones can be far off."}, "notes": ["The gradients are for atoms at rest. Vzz is the tensor's principal value of largest size. A site's number counts its element's sites in the structure's order.", "Spin–orbit coupling is left out, which can move the gradients at and beside In. In our tests it moved some heavy elements' by next to nothing, and Bi's in Bi₂Se₃ by over half."], "structure": {"cell": {"a": 10.21}, "sites": [["In", "2a", 0, 0, 0], ["Si", "6c", 0.25, 0, 0.5], ["Si", "16i", 0.1836, 0.1836, 0.1836], ["Si", "24k", 0, 0.3083, 0.1173]], "relaxed_in": "r²SCAN", "starting_structure": "a calculated one from the Alexandria database"}, "values": {"sites": {"In": {"Vzz_1e21_V_per_m2": 0.0}, "Si1": {"Vzz_1e21_V_per_m2": 0.36, "asymmetry": 0.0, "Vzz_axis": "along ⟨100⟩"}, "Si2": {"Vzz_1e21_V_per_m2": -0.18, "asymmetry": 0.0, "Vzz_axis": "along ⟨111⟩ (towards a neighbouring Si)"}, "Si3": {"Vzz_1e21_V_per_m2": 0.72, "asymmetry": 0.32, "Vzz_axis": "at 53° to its shortest bond (to Si)"}}}, "ground_state": {"method": "r²SCAN", "program": "dft", "energy_above_hull_meV_per_atom": 118, "magnetic_order": "none"}, "notes_on_the_results": {"notes": ["By Löwdin's projections, Si1's p orbital along the axis of Vzz holds 0.94 electrons, and the two across it 0.91 each on average; Si2's p orbital along the axis of Vzz holds 0.94 electrons, and the two across it 0.92 each on average; Si3's p orbital along the axis of Vzz holds 0.92 electrons, and the two across it 0.93 each on average. These counts move charge from anions to cations, so they compare only between sites with like neighbours, and to about 0.03 electron. In our tests an imbalance of under 0.2 electron followed the gradient poorly.", "The remaining notes are on the crystal's structure and ground state.", "The ground state's Fermi level lies about 0.3 eV above a gap of about 1.0 eV, with 2 electrons between them for every 48 atoms."]}, "run_times": {"this_property": ["r²SCAN single point with electric field gradients, 2 runs (48 atoms): 10 s (54 k-points) and 11 s (5×5×5 k-mesh) on 16 vCPUs (AMD EPYC).", "r²SCAN single point (48 atoms, 5×5×5 k-mesh): 19 s on 16 vCPUs (AMD EPYC).", "Together these used 11 vCPU-minutes."]}}